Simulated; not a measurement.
{"title": "an adsorbed TaOF taking F from the terrace, and leaving as TaOF₂, on Ta(110) with 4 F on the cell's terrace", "sort": "a metal adatom's uptake of a ligand, and its desorption", "process": "chemical etching, by neutral molecules or atoms in a vacuum, with no ions, light or solvent", "equation": "*TaOF + *F → TaOF₂(g)", "notation": "A star marks an atom or group that is bound to the metal, and (g) one molecule in the gas. The adatom is written with every ligand that touches it, whether or not that also touches the terrace.", "surface": "Ta(110), with one Ta adatom as *TaOF, and 4 further F on the terrace in each cell (3.3 per nm²). A learned potential relaxed 240 arrangements, and DFT 3 of the lowest that have just those ligands on the adatom, a further F near it and a whole terrace. The lowest that kept those ligands and the terrace in DFT began the search for paths. But the energies count from a form that r²SCAN+rVV10 puts about 0.11 eV lower. It came from a later check, which compared the minima that DFT had already met with any new ones that a learned potential proposed and DFT relaxed, with the further F at any distance. Another may be lower still.", "series": [{"series": "A metal's adatom takes a ligand from the terrace and desorbs (the element that it takes: F; the atoms of that element that it already has: 1; its other ligands, which are O atoms: 1; the atoms of that element on the cell's terrace: 4)", "what_changes": "the metal and its face", "here": "Ta on Ta(110)"}, {"series": "A metal's adatom takes a ligand from the terrace and desorbs (the metal and its face: Ta on Ta(110); the atoms of that element that it already has: 1; its other ligands, which are O atoms: 1; the atoms of that element on the cell's terrace: 4)", "what_changes": "the element that it takes", "here": "F"}, {"series": "A metal's adatom takes a ligand from the terrace and desorbs (the metal and its face: Ta on Ta(110); the element that it takes: F; its other ligands, which are O atoms: 1; the atoms of that element on the cell's terrace: 4)", "what_changes": "the atoms of that element that it already has", "here": 1}, {"series": "A metal's adatom takes a ligand from the terrace and desorbs (the metal and its face: Ta on Ta(110); the element that it takes: F; the atoms of that element that it already has: 1; the atoms of that element on the cell's terrace: 4)", "what_changes": "its other ligands, which are O atoms", "here": 1}, {"series": "A metal's adatom takes a ligand from the terrace and desorbs (the metal and its face: Ta on Ta(110); the element that it takes: F; the atoms of that element that it already has: 1; its other ligands, which are O atoms: 1)", "what_changes": "the atoms of that element on the cell's terrace", "here": 4}], "method": {"slab": "The slab was cut from the bulk crystal, with 4 atomic layers. The lowest 2 are held at the bulk's places. For this record DFT relaxed all but the 32 held atoms of the slab's 71 (Ta₆₅OF₅), in a periodic cell of 11.41 by 11.41 Å at 109° (1.23 nm²) that is 22.5 Å high.", "dft": "Plane-wave PAW DFT, with a cutoff of 570 eV (around which the plane waves fade out), a 3×3 mesh of k-points shifted from Γ by 0.5 and 0.5 of a step, Gaussian smearing of 0.2 eV and a dipole correction. Each gas is one molecule in a box, at the same cutoff. Structures were converged on r²SCAN+rVV10's own forces, to 0.03 eV/Å unless a doubt says otherwise, by our optimiser, in which a learned potential only chooses the next point. Each energy is then a single point with a search for lower electronic states, magnetic ones included. The values in rev-vdW-DF2 and RPBE are such single points on r²SCAN+rVV10's structures, and not those methods' own minima or saddles. RPBE has no dispersion term, so can put a state that dispersion binds, as it does a large adsorbed molecule, far too high. The values on a finer k-mesh are single points on the same structures.", "search": "Paths were searched with the potential PET-MAD (PET-MAD-S 1.6, learned from r²SCAN without spin), with D3(BJ) added. From 2 choices of reacting atoms it relaxed 385 poses with the bonds half made, tried to climb from 15 of them to saddles, and drove the bonds from 40 other starts, and found 54 paths, repeats included. The choices were of these sorts: with F pulled along the terrace; with F pulled off the terrace. 6 of the lowest paths were then tried in DFT. The record gives the lowest, preferring those without side reactions. Each saddle has a negative curvature in DFT, and was followed down on both sides. A lower path, or another reaction altogether, may exist. Beside those counts, a second search from 48 new starts, with another learned potential, offered DFT two further paths. A further search with the first potential set a terrace's F down all around the group, and pulled it in from 8 places where it came to rest. That gave no path, or none that looked clearly better, for DFT to follow. The path leaves out a move of over 1 Å on the terrace. So a learned potential tried 370 hops, turns and uptakes, in search of a whole route, with any minima that the terrace's symmetry or an exchange of like atoms relates taken as one. DFT sized 3 routes, by a few steps of relaxation at new minima, and across the proposed modes of new saddles.", "zero_point_terms": "They are harmonic, from the vibrations of 8 atoms at and around the reacting bonds, with all the others held.", "warnings": "The optimiser's points go through the program's interface for dynamics, which can warn of a trajectory's energy whenever the search jumps to an unrelated structure. A real change of electronic state at a given structure shows against its single point, and is then listed as a doubt."}, "known_errors": ["This sort of step hasn't been checked against measurements. In a related check of 14 measured bonds of H, O, Cl and I atoms to metals, r²SCAN+rVV10 overbound by a mean 12% (28% in the four with a halogen), where RPBE erred by 5%.", "In 25 such steps whose site and path were searched again, from other seeds and harder, the barrier moved by a mean 0.09 eV (16%). It fell by 0.1 to 0.2 eV in four, and rose by 0.1 to 0.5 eV in six. ", "Energies are electronic ones, extrapolated to no smearing, with no zero-point, thermal or entropy terms and no spin–orbit coupling. They hold for this slab and coverage, and the slab's size wasn't varied for this case.", "The adatom stands for one that a step edge, an ion or earlier etching has supplied, and the cost of making it isn't included. Real metals often etch through a thicker reacted layer, or as dimers and trimers, which weren't calculated."], "doubts": ["The leaving molecule has an open shell, for which semilocal DFT without spin–orbit coupling is less sure. That bears only on the energies to the gas.", "Some of these results are doubtful; see the notes after them."], "reacting_bonds": {"mechanism_searched": "The adatom binds one more F, which may also stay bound to the terrace. The path ends at the adsorbed TaOF₂, if that has a minimum, and the desorption is then given only as an energy.", "bonds_to_form": ["Ta65–F68"], "bonds_free_to_break_or_stay": ["Ta56–F68"]}, "outcome": "One saddle was found on the path. The step's largest rise is from the surface before the step to the products apart. The barrier counts from before a move of 2.1 Å to the path's start, whose own saddle wasn't located. At the path's end the new ligand is on 2 terrace atoms.", "values": [{"quantity": "barrier", "definition": "The energy of the saddle less that of the surface before the step. The path itself starts 0.11 eV above the latter, and no saddle between those two was converged.", "eV": {"r²SCAN+rVV10": 1.03, "rev-vdW-DF2": 0.95, "RPBE": 1.03, "r²SCAN+rVV10 on a finer k-mesh": 1.03}, "agreement": "The slab's 2 methods with dispersion span 0.08 eV, or 8% of r²SCAN+rVV10's value.", "zero_point_term_to_add_eV": {"r²SCAN+rVV10": -0.02}}, {"quantity": "reverse barrier", "definition": "The energy of the saddle less that of the path's end.", "eV": {"r²SCAN+rVV10": 0.03, "rev-vdW-DF2": 0.05, "RPBE": 0.09, "r²SCAN+rVV10 on a finer k-mesh": 0.03}, "agreement": "The slab's 2 methods with dispersion span 0.02 eV.", "zero_point_term_to_add_eV": {"r²SCAN+rVV10": 0.0}}, {"quantity": "largest rise", "definition": "Each method's own largest rise from one state to a later one, between the reactants and the products, among the states that it calculated. In r²SCAN+rVV10 it's from the surface before the step to the products apart.", "eV": {"r²SCAN+rVV10": 5.25, "rev-vdW-DF2": 4.6, "RPBE": 3.45, "r²SCAN+rVV10 on a finer k-mesh": 5.24}, "agreement": "The slab's 2 methods with dispersion span 0.65 eV, or 12% of r²SCAN+rVV10's value.", "zero_point_term_to_add_eV": {"r²SCAN+rVV10": -0.04}}, {"quantity": "reaction energy", "definition": "The energy of the products apart less that of the surface before the step. It's negative where the step releases energy. The surface after is the lowest of 4 relaxed forms.", "eV": {"r²SCAN+rVV10": 5.25, "rev-vdW-DF2": 4.6, "RPBE": 3.45, "r²SCAN+rVV10 on a finer k-mesh": 5.24}, "agreement": "The slab's 2 methods with dispersion agree on the sign, and span 0.65 eV, or 12% of r²SCAN+rVV10's value. RPBE, without dispersion, has the same sign as r²SCAN+rVV10.", "zero_point_term_to_add_eV": {"r²SCAN+rVV10": -0.04}}, {"quantity": "reaction energy before anything leaves", "definition": "The energy of the path's end less that of the surface before the step. The path's end may not be the adsorbed product's lowest form.", "eV": {"r²SCAN+rVV10": 1.0, "rev-vdW-DF2": 0.9, "RPBE": 0.95, "r²SCAN+rVV10 on a finer k-mesh": 1.0}, "agreement": "The slab's 2 methods with dispersion agree on the sign, and span 0.10 eV, or 10% of r²SCAN+rVV10's value. RPBE, without dispersion, has the same sign as r²SCAN+rVV10.", "zero_point_term_to_add_eV": {"r²SCAN+rVV10": -0.02}}, {"quantity": "desorption energy of what leaves", "definition": "The energy of the products apart less that of the path's end. It includes the surface's relaxation afterwards, and no barrier to it was searched for. The path's end may not be the adsorbed product's lowest form.", "eV": {"r²SCAN+rVV10": 4.25, "rev-vdW-DF2": 3.7, "RPBE": 2.5, "r²SCAN+rVV10 on a finer k-mesh": 4.24}, "agreement": "The slab's 2 methods with dispersion agree on the sign, and span 0.55 eV, or 13% of r²SCAN+rVV10's value. RPBE, without dispersion, has the same sign as r²SCAN+rVV10.", "zero_point_term_to_add_eV": {"r²SCAN+rVV10": -0.02}}, {"quantity": "reaction energy to the lowest adsorbed product found", "definition": "The energy of the lowest adsorbed product found, less that of the surface before the step. It came from a later check, which compared the minima that DFT had already met with any new ones that a learned potential proposed and DFT relaxed. No path to it is given. In it the adatom is on 4 terrace atoms, and has F at 1.88 Å (clear of the terrace), O at 1.91 Å (on 2 terrace atoms) and F at 2.02 Å (on 1 terrace atom).", "eV": {"r²SCAN+rVV10": 0.26, "rev-vdW-DF2": 0.14, "RPBE": -0.01, "r²SCAN+rVV10 on a finer k-mesh": 0.26}, "agreement": "The slab's 2 methods with dispersion agree on the sign, and span 0.12 eV, or 46% of r²SCAN+rVV10's value."}, {"quantity": "desorption energy from the lowest adsorbed product found", "definition": "The energy of the products apart less that of this adsorbed product. No barrier to it was searched for.", "eV": {"r²SCAN+rVV10": 5.0, "rev-vdW-DF2": 4.46, "RPBE": 3.45, "r²SCAN+rVV10 on a finer k-mesh": 4.98}, "agreement": "The slab's 2 methods with dispersion agree on the sign, and span 0.54 eV, or 11% of r²SCAN+rVV10's value. RPBE, without dispersion, has the same sign as r²SCAN+rVV10."}], "rate_constants": {"about": "log₁₀ of rates in s⁻¹ over one saddle at one site, by harmonic transition-state theory. Each takes its method's energies, and r²SCAN+rVV10's quantum vibrations of the atoms that the zero-point terms cover, with those under 50 cm⁻¹ raised to that. The spread is that of the methods with dispersion. It isn't the whole error, since tunnelling, other paths, anharmonic motion and the other atoms' entropy are left out. None is given where a barrier is too low for the theory, or from a molecule that the method binds by under 3kT. They haven't been checked against measurements, and aren't rates of growth or etching.", "tables": [{"of": "From the surface before the step over the saddle. The products lie above this saddle, so the whole step can be far slower.", "rates": [{"celsius": 25, "log10_per_second": {"r²SCAN+rVV10": -4.3, "rev-vdW-DF2": -2.9, "RPBE": -4.4}, "spread_in_decades": 1.4}, {"celsius": 250, "log10_per_second": {"r²SCAN+rVV10": 3.1, "rev-vdW-DF2": 3.9, "RPBE": 3.1}, "spread_in_decades": 0.8}, {"celsius": 600, "log10_per_second": {"r²SCAN+rVV10": 7.1, "rev-vdW-DF2": 7.5, "RPBE": 7.0}, "spread_in_decades": 0.4}]}, {"of": "Backwards from the path's end over the saddle.", "rates": [{"celsius": 25, "log10_per_second": {"r²SCAN+rVV10": null, "rev-vdW-DF2": 11.3, "RPBE": 10.7}}, {"celsius": 250, "log10_per_second": {"r²SCAN+rVV10": null, "rev-vdW-DF2": 11.7, "RPBE": 11.3}}, {"celsius": 600, "log10_per_second": {"r²SCAN+rVV10": null, "rev-vdW-DF2": 11.9, "RPBE": 11.6}}]}]}, "notes": ["In the surface after the step the other adsorbed F atoms are in the lowest arrangement that was relaxed for this record, so the energies to the gas include their rearranging.", "rev-vdW-DF2's values are less sure, since the program warned of the surface before the step, the saddle and the path's end (density in vacuum).", "RPBE's values are less sure, since the program warned of the surface before the step, the saddle and the path's end (density in vacuum).", "r²SCAN+rVV10 on a finer k-mesh's values are less sure, since the program warned of the path's end (density in vacuum)."], "states": {"about": "All of these are r²SCAN+rVV10's, unless a key names another method. An atom's number is its place in the cell, and a bonded neighbour is any atom within about 1.3 times the sum of the covalent radii, which at a saddle can be a mere contact. Energies count from the surface before the step, with any arriving gas far away. An imaginary wavenumber is from DFT's curvature along a direction that the optimiser's model gave, so its size is a lower limit. Atoms' moments are Hirshfeld's. Where a molecule has no bound empty level, its LUMO is a state of its box. A d band's centre is taken from 10 eV below the Fermi level to 5 eV above. The dipole is the whole cell's, and is positive where its positive end is on top.", "in_order": [{"state": "the surface before the step", "is": "a minimum", "energy_eV": 0.0, "lengths_Å": {"Ta65–F68": 5.35, "Ta56–F68": 2.29}, "bonded_neighbours_Å": {"Ta56": "F69 2.22, F68 2.29, 10 Ta at 2.82 to 3.30", "Ta65": "F67 1.88, O66 1.91, Ta54 2.65, Ta53 2.88, Ta49 3.00, Ta50 3.18", "F68": "Ta52 2.20, Ta51 2.22, Ta56 2.29"}, "bader_charges_e": {"Ta56": 0.3, "Ta65": 1.12, "F68": -0.78}, "work_function_eV": 4.82, "d_band_centres_from_the_fermi_level_eV": {"Ta56": 0.71, "Ta65": 0.46}, "dipole_e_Å": 0.14}, {"state": "the path's start", "is": "a minimum", "energy_eV": 0.11, "lengths_Å": {"Ta65–F68": 4.01, "Ta56–F68": 2.09}, "other_bonds_since_the_reactants": "Ta51–F69, Ta54–O66, Ta57–F70, Ta59–F71, Ta60–F71, Ta61–F70 and Ta62–F70 formed, and Ta49–O66, Ta51–F68, Ta52–F71, Ta56–F69, Ta59–F70, Ta60–F69, Ta60–F70, Ta63–F71 and 1 more parted"}, {"state": "the saddle", "is": "a saddle", "energy_eV": 1.03, "lengths_Å": {"Ta65–F68": 2.31, "Ta56–F68": 3.53}, "angles_deg": {"Ta56–F68–Ta65": 144}, "imaginary_wavenumber_per_cm": 81, "bonded_neighbours_Å": {"Ta56": "F69 2.28, 10 Ta at 2.73 to 3.34", "Ta65": "F67 1.89, F68 2.31, O66 1.93, Ta49 2.72, Ta54 2.76, Ta50 2.99, Ta53 3.19", "F68": "Ta53 2.21, Ta65 2.31, Ta49 2.33, Ta52 2.56"}, "bader_charges_e": {"Ta56": 0.11, "Ta65": 1.22, "F68": -0.8}, "work_function_eV": 4.75, "dipole_e_Å": 0.18, "other_bonds_since_the_reactants": "Ta49–F68, Ta51–F69, Ta53–F68, Ta54–O66, Ta55–O66, Ta57–F70, Ta59–F71, Ta60–F71 and 2 more formed, and Ta49–O66, Ta51–F68, Ta52–F71, Ta59–F70, Ta60–F69, Ta60–F70, Ta63–F71 and Ta64–F70 parted"}, {"state": "the path's end", "is": "a minimum", "energy_eV": 1.0, "lengths_Å": {"Ta65–F68": 2.08, "Ta56–F68": 3.79}, "bonded_neighbours_Å": {"Ta56": "F69 2.29, 10 Ta at 2.75 to 3.36", "Ta65": "F67 1.90, F68 2.08, O66 1.94, Ta54 2.72, Ta49 2.83, Ta50 3.00, Ta53 3.22", "F68": "Ta65 2.08, Ta53 2.21, Ta49 2.47"}, "bader_charges_e": {"Ta56": 0.09, "Ta65": 1.39, "F68": -0.78}, "work_function_eV": 4.8, "dipole_e_Å": 0.15, "other_bonds_since_the_reactants": "Ta49–F68, Ta51–F69, Ta53–F68, Ta54–O66, Ta55–O66, Ta57–F70, Ta59–F71, Ta60–F71 and 2 more formed, and Ta49–O66, Ta51–F68, Ta52–F68, Ta52–F71, Ta59–F70, Ta60–F69, Ta60–F70, Ta63–F71 and 1 more parted"}, {"state": "the surface after the step", "is": "a minimum", "bonded_neighbours_Å": {"Ta56": "10 Ta at 2.73 to 3.29"}, "bader_charges_e": {"Ta56": -0.1}, "work_function_eV": 4.79, "dipole_e_Å": 0.17}, {"state": "the leaving gas", "is": "a molecule of TaOF₂", "lengths_Å": {"Ta65–F68": 1.87}, "bonded_neighbours_Å": {"Ta65": "O66 1.71, F67 1.87, F68 1.87", "F68": "Ta65 1.87"}, "bader_charges_e": {"Ta65": 2.34, "F68": -0.69}, "moments_muB": {"molecule": 1.0, "Ta65": 1.0}, "homo_lumo_gap_eV": {"r²SCAN+rVV10": 2.69}}]}, "structures": {"about": "Positions in Å of the reacting groups and the atoms that hold them, with the vacuum along +z. The minima and saddles are r²SCAN+rVV10's. The slab is periodic in its plane, so two bonded atoms may be printed a cell apart.", "the path's start": "Ta49 3.70 5.17 12.76; Ta50 2.86 7.91 12.97; Ta52 4.70 2.57 12.99; Ta53 6.63 5.56 12.94; Ta54 5.78 8.20 12.94; Ta55 4.79 10.91 12.92; Ta56 7.65 2.86 12.95; Ta65 4.68 6.26 14.94; O66 4.31 8.08 14.46; F67 4.97 5.26 16.51; F68 6.23 2.59 14.45", "the saddle": "Ta49 3.68 5.37 12.86; Ta50 2.84 8.09 12.89; Ta52 4.68 2.69 12.93; Ta53 6.68 5.39 12.98; Ta54 5.90 8.07 12.82; Ta55 4.81 10.65 12.97; Ta56 7.69 2.65 12.95; Ta65 4.63 6.85 14.94; O66 4.33 8.65 14.30; F67 4.70 6.13 16.69; F68 5.22 4.67 14.47", "the path's end": "Ta49 3.71 5.38 12.93; Ta50 2.86 8.08 12.89; Ta52 4.69 2.64 12.84; Ta53 6.68 5.40 13.03; Ta54 5.91 8.10 12.80; Ta55 4.81 10.67 12.96; Ta56 7.66 2.67 12.96; Ta65 4.72 7.04 14.99; O66 4.35 8.79 14.25; F67 4.84 6.76 16.86; F68 5.35 5.07 14.76"}, "notes_on_the_results": {"doubts": ["By the path's start, Ta59–F71, Ta61–F70 and Ta62–F70 formed, and Ta59–F70, Ta63–F71 and Ta64–F70 parted too. The equation doesn't show that, and the energies include it.", "The program warned of the electronic state or energy of the path's end (density in vacuum)."]}, "run_times": ["search for an adatom's site with the learned potential PET-MAD and D3(BJ), 2 runs (71 atoms): 310 to 345 s each on 16 vCPUs (AMD EPYC).", "r²SCAN+rVV10 relaxation, with the learned potential PET-MAD choosing the steps, 14 runs (67 to 71 atoms): 311 to 2,088 s each on 16 vCPUs (AMD EPYC, AMD EPYC 9755, Intel Xeon).", "r²SCAN+rVV10 single point, with a search for lower electronic states, 16 runs (67 to 71 atoms): 1,973 to 5,849 s each on 16 vCPUs (AMD EPYC, AMD EPYC 9755, Intel Xeon, Intel Xeon 6975P-C).", "r²SCAN+rVV10 relaxations of a molecule in the DFT code, from several shapes and spins (4 atoms): 553 s on 8 vCPUs (AMD EPYC).", "starts for a second search with the learned potential PET-MAD and D3(BJ), 2 runs (71 atoms): 130 to 185 s each on 8 vCPUs (AMD EPYC).", "searches for saddles and their ends with a learned potential, and not DFT, 9 runs (71 atoms): 29 to 150 s each on one shared H100.", "single points on a second search's paths with the learned potential PET-MAD and D3(BJ), 2 runs (71 atoms): 79 to 89 s each on 4 vCPUs (AMD EPYC).", "search for the step's paths with the learned potential PET-MAD and D3(BJ), 2 runs (71 atoms): 566 to 750 s each on 16 vCPUs (Intel Xeon).", "r²SCAN+rVV10 search for saddles and their ends in the DFT code, with the learned potential PET-MAD choosing the steps (71 atoms): 15,953 s on 16 vCPUs (Intel Xeon).", "relaxations with the learned potential PET-MAD and D3(BJ) (67 atoms): 230 s on 8 vCPUs (AMD EPYC).", "r²SCAN+rVV10 relaxation of a molecule in the DFT code, with the learned potential PET-MAD choosing the steps, 2 runs (4 atoms): 452 to 661 s each on 8 vCPUs (Intel Xeon).", "r²SCAN+rVV10 single point of a molecule in the DFT code, with a search for lower electronic states, 3 runs (4 atoms): 134 to 173 s each on 8 vCPUs (Intel Xeon).", "rev-vdW-DF2 single point of a molecule in the DFT code, with a search for lower electronic states (4 atoms): 82 s on 8 vCPUs (Intel Xeon).", "RPBE single point of a molecule in the DFT code, with a search for lower electronic states (4 atoms): 27 s on 8 vCPUs (AMD EPYC 9755).", "rev-vdW-DF2 single point, with a search for lower electronic states, 2 runs (71 atoms): 1,738 to 1,802 s each on 16 vCPUs (AMD EPYC 9755).", "RPBE single point, with a search for lower electronic states, 2 runs (71 atoms): 1,214 to 1,633 s each on 16 vCPUs (AMD EPYC 9755).", "a run of the DFT code that needed more memory, 3 runs (71 atoms): 1,072 to 5,373 s each on 32 vCPUs (AMD EPYC 9755).", "a run of the DFT code that needed more memory (71 atoms): 5,036 s on 60 vCPUs (AMD EPYC).", "r²SCAN+rVV10 single point, with a search for lower electronic states (71 atoms): 7,437 s on 32 vCPUs (AMD EPYC).", "rev-vdW-DF2 single points on 3 structures in the DFT code, with a search for lower electronic states (71 atoms): 4,398 s on 16 vCPUs (AMD EPYC 9755).", "RPBE single points on 3 structures in the DFT code, with a search for lower electronic states (71 atoms): 4,355 s on 16 vCPUs (AMD EPYC 9755).", "r²SCAN+rVV10 single points on 3 structures in the DFT code, with a search for lower electronic states (71 atoms): 4,758 s on 60 vCPUs (AMD EPYC).", "r²SCAN+rVV10 force constants by finite differences in the DFT code, 4 runs (67 to 71 atoms): 2,740 to 5,521 s each on 16 vCPUs (AMD EPYC, AMD EPYC 9755, Intel Xeon, Intel Xeon 6975P-C).", "r²SCAN+rVV10 force constants by finite differences in the DFT code (4 atoms): 457 s on 8 vCPUs (Intel Xeon).", "search for paths from an adatom's other sides with the learned potential PET-MAD and D3(BJ) (71 atoms): 656 s on 16 vCPUs (Intel Xeon).", "r²SCAN+rVV10 single point, with a search for lower electronic states (71 atoms): 1,239 s on 60 vCPUs (AMD EPYC).", "relaxations with a learned potential, and not DFT (71 atoms): 1 s on one shared H100.", "r²SCAN+rVV10 rough relaxation of a proposed saddle across its mode in the DFT code, with the learned potential PET-MAD choosing the steps, 13 runs (71 atoms): 363 to 531 s each on 16 vCPUs (AMD EPYC 9755, Intel Xeon 6975P-C, Intel Xeon Platinum 8488C).", "r²SCAN+rVV10 rough relaxation of a proposed minimum in the DFT code, with the learned potential PET-MAD choosing the steps, 10 runs (71 atoms): 389 to 643 s each on 16 vCPUs (AMD EPYC 9755, Intel Xeon 6975P-C)."]}